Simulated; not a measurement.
{"formula": "Ag2BiV3S6", "space_group": "P-62m", "property": "magnetic ground state among collinear orders", "method": {"name": "r²SCAN", "program": "dft", "known_error": "On metals of V to Ni other than oxides and halides in our tests, it told rightly whether a magnet has a net moment or is an antiferromagnet in 82 of 96, made strong magnets' net moments 14% too large on average, and gave moments to 13 of 22 that have no magnetic order. Its competing phases and elements may have used any of our builds. Put on one zero, their energies agreed within 0.13 meV per atom in nine of ten, but about one magnetic run in fifty ended in another state."}, "notes": ["The moments are spins alone, and a site's is that within a sphere whose radius is about 0.4 of its atom's shortest bond.", "A label such as S2 counts that element's sites, in the structure's order.", "The values with spin–orbit coupling rest on a further run, with no atom moved and the spins started along c. All the others leave it out.", "Plain r²SCAN's moments in the antiferromagnetic metals that we tested were about right where the measured ones are large, but 1 to 2 μB too high where those are about 2 μB or less. Plain r²SCAN also gives moments, small or large, to many metals that have no magnetic order.", "Without a U, r²SCAN can turn an insulating sulfide or selenide with moments into a metal, as r²SCAN did GaV₄S₈ in our tests, though most such metals had no gap in HSE06 either."], "caution": "Some of these results are doubtful; see the notes after them.", "values": {"magnetic_order": "antiferromagnetic", "kind_of_order_is_decided_in_this_method": true, "net_moment_μB_per_formula_unit": 0.0, "site_moments_μB": {"V": [0.77, -0.77, 0.65, -0.65, 0.56, -0.56], "S2": [0.06, -0.06, 0.02, -0.02]}, "with_spin_orbit": {"sizes_of_spin_moments_μB": {"V": {"from": 0.54, "to": 0.76}}}, "without_it_on_the_same_k_points": {"sizes_of_spin_moments_μB": {"V": {"from": 0.55, "to": 0.75}}}, "list_of_orders": [{"order": "the ground state's order (spins opposed in 1/3 of the V–V pairs at 3.13 Å, 2/3 at 3.25 Å and none at 8.31 Å)", "energy_meV_per_magnetic_atom": -5.8}, {"order": "spins opposed in 2/3 of the V–V pairs at 3.13 Å, none at 3.25 Å and none at 8.31 Å", "energy_meV_per_magnetic_atom": -3.9}, {"order": "spins opposed in none of the V–V pairs at 3.13 Å, none at 3.25 Å and all at 8.31 Å (0.3 μB on V)", "energy_meV_per_magnetic_atom": -2.2}, {"order": "spins opposed in 2/3 of the V–V pairs at 3.13 Å, 2/3 at 3.25 Å and none at 8.31 Å (0.5 μB on V)", "energy_meV_per_magnetic_atom": -1.8}, {"order": "parallel spins (0.3 μB on V)", "energy_meV_per_magnetic_atom": 0}]}, "structure": {"cell": {"a": 5.518, "c": 8.306}, "sites": [["Ag", "2c", "1/3", "2/3", 0], ["Bi", "1a", 0, 0, 0], ["V", "3g", 0.3409, 0, 0.5], ["S", "2e", 0, 0, 0.331], ["S", "4h", "1/3", "2/3", 0.322]], "relaxed_in": "r²SCAN", "starting_structure": "a calculated one, made by putting other elements into a structure from the Materials Project or the Crystallography Open Database and relaxing it with the learned potential PET-OMat"}, "ground_state": {"method": "r²SCAN", "program": "dft", "energy_above_hull_meV_per_atom": 72}, "notes_on_the_results": {"notes": ["By their coarse meshes of k-points, the list's energies can be several meV off.", "Spins are opposed in 1/3 of the V–V pairs at 3.15 Å and in 2/3 at 3.26 Å. The spins form (100) layers 1.6 Å apart, three up and three down.", "This is the lowest state found from seven collinear starts. The list's distances and energies, per V, are from rougher runs with fewer k-points, on the structure relaxed from parallel spins. With the two compared states relaxed and with the full k-points, this state lies 11.4 meV per V below parallel spins. The list leaves out the state without moments, which lies at +6.8.", "In its magnetic order, a distortion shifts atoms by up to 0.07 Å, which is averaged out in the structure that is given."]}}